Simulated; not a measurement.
{"series": "surface segregation, as the dopant changes (its sublattice: anion sites; crystal: InP; face: (111)A-2×2; cover: none)", "what_changes": "the dopant", "about": "These values are gathered from the members' own records, and the series may have further members that aren't given here. A pair of members is compared in the methods that have both. The methods disagree on it if two put it in opposite orders, each by more than any stated margin, and it's otherwise too close to tell if one is within that margin. Signs are counted likewise. A percentage is null where the mean size is within the margin. Agreement between methods doesn't show that they're right.", "quantities": [{"quantity": "the segregation energy from a deep layer to the lowest site in the outermost layer of the atoms that it replaces, with any cover left in place, in eV", "methods_and_checks": ["Plane-wave PAW DFT on slabs in the DFT code, with no zero-point terms. The structures were relaxed with r²SCAN+rVV10, and any other method is a single point on those. This sort of step missed our check against measurements. Against 6 measured segregation enthalpies on Si(001) and Ge(001), r²SCAN+rVV10 was off by 0.29 eV on average (53% of their mean size), and too low in 4. On the same structures the error was 0.30 eV (53%) in HSE06-D3(BJ), 0.26 eV (47%) in rev-vdW-DF2, 0.28 eV (51%) in RPBE. Of 9 differences over 0.3 eV between those cases, r²SCAN+rVV10 had the right sign in 8, and was off by 0.39 eV (72%) on average. The references are all one laboratory's, from growth that may not have reached equilibrium, and no compound was checked. RPBE has no dispersion term, so can put a state that dispersion binds, as it does a large adsorbed molecule, far too high. The methods' agreement is therefore also counted without it. "], "members": [{"member": "As", "r²SCAN+rVV10": -0.23, "HSE06-D3(BJ)": -0.22, "rev-vdW-DF2": -0.26, "RPBE": -0.26, "ωB97M-V": -0.2}, {"member": "C", "note": "Its own record lists a doubt. The program warned of one of its states in HSE06-D3(BJ), rev-vdW-DF2 and RPBE.", "r²SCAN+rVV10": 0.14, "HSE06-D3(BJ)": 0.13, "rev-vdW-DF2": 0.13, "RPBE": 0.02}, {"member": "Sb", "r²SCAN+rVV10": -0.62, "HSE06-D3(BJ)": -0.57, "rev-vdW-DF2": -0.66, "RPBE": -0.67, "ωB97M-V": -0.49}], "agreement": {"margin": 0.03, "all methods but RPBE": {"on_each_member's_sign": {"agree": 3, "disagree": 0}, "on_each_pair's_order": {"agree": 3, "disagree": 0}}, "all methods": {"on_each_member's_sign": {"agree": 2, "disagree": 0, "too_close_to_tell": 1}, "on_each_pair's_order": {"agree": 3, "disagree": 0}}, "HSE06-D3(BJ) against r²SCAN+rVV10": {"on_each_member's_sign": {"agree": 3, "disagree": 0}, "on_each_pair's_order": {"agree": 3, "disagree": 0}, "mean_difference": 0.0167, "mean_absolute_difference_as_percent_of_the_mean_size": 7.1, "mean_absolute_difference_in_changes_between_members_as_percent_of_their_mean_size": 7.9}, "rev-vdW-DF2 against r²SCAN+rVV10": {"on_each_member's_sign": {"agree": 3, "disagree": 0}, "on_each_pair's_order": {"agree": 3, "disagree": 0}, "mean_difference": -0.0267, "mean_absolute_difference_as_percent_of_the_mean_size": 8.1, "mean_absolute_difference_in_changes_between_members_as_percent_of_their_mean_size": 3.9}, "ωB97M-V against r²SCAN+rVV10": {"on_each_member's_sign": {"agree": 2, "disagree": 0}, "on_each_pair's_order": {"agree": 1, "disagree": 0}, "mean_difference": 0.08, "mean_absolute_difference_as_percent_of_the_mean_size": 18.8, "mean_absolute_difference_in_changes_between_members_as_percent_of_their_mean_size": 25.6}, "RPBE against r²SCAN+rVV10": {"on_each_member's_sign": {"agree": 2, "disagree": 0, "too_close_to_tell": 1}, "on_each_pair's_order": {"agree": 3, "disagree": 0}, "mean_difference": -0.0667, "mean_absolute_difference_as_percent_of_the_mean_size": 20.2, "mean_absolute_difference_in_changes_between_members_as_percent_of_their_mean_size": 11.8}}}, {"quantity": "the segregation energy from a deep layer to the lowest site in the second outermost layer of the atoms that it replaces, with any cover left in place, in eV", "methods_and_checks": ["Plane-wave PAW DFT on slabs in the DFT code, with no zero-point terms. The structures were relaxed with r²SCAN+rVV10, and any other method is a single point on those. This sort of step missed our check against measurements. Against 6 measured segregation enthalpies on Si(001) and Ge(001), r²SCAN+rVV10 was off by 0.29 eV on average (53% of their mean size), and too low in 4. On the same structures the error was 0.30 eV (53%) in HSE06-D3(BJ), 0.26 eV (47%) in rev-vdW-DF2, 0.28 eV (51%) in RPBE. Of 9 differences over 0.3 eV between those cases, r²SCAN+rVV10 had the right sign in 8, and was off by 0.39 eV (72%) on average. The references are all one laboratory's, from growth that may not have reached equilibrium, and no compound was checked. RPBE has no dispersion term, so can put a state that dispersion binds, as it does a large adsorbed molecule, far too high. The methods' agreement is therefore also counted without it. "], "members": [{"member": "As", "r²SCAN+rVV10": -0.03, "HSE06-D3(BJ)": -0.03, "rev-vdW-DF2": -0.03, "RPBE": -0.04, "ωB97M-V": -0.04}, {"member": "C", "note": "Its own record lists a doubt. The program warned of one of its states in HSE06-D3(BJ).", "r²SCAN+rVV10": 0.11, "HSE06-D3(BJ)": 0.12, "rev-vdW-DF2": 0.11, "RPBE": 0.09}, {"member": "Sb", "r²SCAN+rVV10": -0.13, "HSE06-D3(BJ)": -0.13, "rev-vdW-DF2": -0.12, "RPBE": -0.13, "ωB97M-V": -0.13}], "agreement": {"margin": 0.03, "all methods but RPBE": {"on_each_member's_sign": {"agree": 2, "disagree": 0, "too_close_to_tell": 1}, "on_each_pair's_order": {"agree": 3, "disagree": 0}}, "all methods": {"on_each_member's_sign": {"agree": 2, "disagree": 0, "too_close_to_tell": 1}, "on_each_pair's_order": {"agree": 3, "disagree": 0}}, "HSE06-D3(BJ) against r²SCAN+rVV10": {"on_each_member's_sign": {"agree": 2, "disagree": 0, "too_close_to_tell": 1}, "on_each_pair's_order": {"agree": 3, "disagree": 0}, "mean_difference": 0.00333, "mean_absolute_difference_as_percent_of_the_mean_size": 3.7, "mean_absolute_difference_in_changes_between_members_as_percent_of_their_mean_size": 4.2}, "rev-vdW-DF2 against r²SCAN+rVV10": {"on_each_member's_sign": {"agree": 2, "disagree": 0, "too_close_to_tell": 1}, "on_each_pair's_order": {"agree": 3, "disagree": 0}, "mean_difference": 0.00333, "mean_absolute_difference_as_percent_of_the_mean_size": 3.7, "mean_absolute_difference_in_changes_between_members_as_percent_of_their_mean_size": 4.2}, "ωB97M-V against r²SCAN+rVV10": {"on_each_member's_sign": {"agree": 1, "disagree": 0, "too_close_to_tell": 1}, "on_each_pair's_order": {"agree": 1, "disagree": 0}, "mean_difference": -0.005, "mean_absolute_difference_as_percent_of_the_mean_size": 6.3, "mean_absolute_difference_in_changes_between_members_as_percent_of_their_mean_size": 10.0}, "RPBE against r²SCAN+rVV10": {"on_each_member's_sign": {"agree": 2, "disagree": 0, "too_close_to_tell": 1}, "on_each_pair's_order": {"agree": 3, "disagree": 0}, "mean_difference": -0.01, "mean_absolute_difference_as_percent_of_the_mean_size": 11.1, "mean_absolute_difference_in_changes_between_members_as_percent_of_their_mean_size": 8.3}}}]}